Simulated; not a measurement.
{"step": "Ru(tmm)(CO)3* → Ru(tmm)(CO)2* + CO*", "abbreviations": {"tmm": "trimethylenemethane, C4H6"}, "face": "RuAl(100)", "about": "Part of a network of reactions for the thermal atomic layer deposition of RuAl on itself. The slab was cut from the crystal at rev-vdW-DF2's lattice (a = 2.993 Å), and is 8.8 Å thick, with its lowest 57% of atoms held and Al outermost. In rev-vdW-DF2 it had the lowest surface energy of 8 endings of 5 low-index faces that aren't polar, each in its smallest cell, at chemical potentials midway between those of the film's equilibria with its two neighbouring solids. In rev-vdW-DF2's tests of this slab with Cl, CO and an adatom, a finer k-mesh than the energies' moved an energy of adsorption by up to 0.02 eV (0.9%), a wider cell (where the site was the same) by 0.02 eV (0.9%), and more held layers by 0.02 eV (1.2%), where the percentages are of those energies' mean size.", "method": "Plane-wave PAW DFT in our DFT code. rev-vdW-DF2 made the structures and vibrations, from starts that learned potentials proposed, and r²SCAN+rVV10, optB88-vdW and RPBE are single points on those structures. optB88-vdW is close kin to rev-vdW-DF2, so their agreement shows little, and RPBE has no dispersion, so it binds large fragments too weakly. A star marks what is adsorbed. Each fragment is alone in its cell on a clean face, where a film that grows is crowded and rough. Energies are electronic, with no zero-point energy unless they say so. The slab is Al72Ru54, with its lowest 72 atoms held, in a cell of 1.61 nm² by 27.5 Å, with a dipole correction. Its k-mesh is 2×2 shifted for structures and 3×3 for energies, which are extrapolated from a Gaussian smearing of 0.2 eV. Each energy had a search for lower electronic states. rev-vdW-DF2's also tested for a magnet, and the other methods have spin only where it found one. Wavenumbers are with the slab held still, so by the reduced mass the stretch of a bond to one of its atoms is too low, by up to about half where that atom is much the lighter. Reactants and products are each at their lowest found, and apart, from runs that aren't among those timed here. For a metal complex that any cycle doses, a whole silane, H2, O2, O3 and N2O, that is only among the forms in which it lands from the gas. Free molecules and solids were relaxed in rev-vdW-DF2 too, in cells and meshes of their own, and each method has one cutoff for them and the slab. Atoms count as bonded within 1.22 times the sum of their covalent radii plus 0.1 Å, and hollows of different stacking aren't told apart.", "search": "The learned potential PET-MAD began 18 scans and 40 guesses with the bonds half made, and refined the lowest, which it also tried at 24 other places. Another learned potential climbed from 32 copies of the lowest tops. DFT tried 3 of the lowest paths, and a lower one may exist. Moves between sites and conformers are taken to be faster than the step. One calculator jumped between all these structures, which is the likely cause of any warning on its trajectory's energy.", "known_errors": ["Against 15 barriers of small molecules on Ru, Rh, Ir and NiAl, derived from measurements (three are those of functionals that match molecular beams, one of them RPBE), the mean absolute error was 0.41 eV (46% of the mean size) in rev-vdW-DF2, 0.50 (55%) in r²SCAN+rVV10, 0.35 (39%) in optB88-vdW and 0.16 (18%) in RPBE. On average rev-vdW-DF2 put the 7 from the gas 0.56 eV (77%) too low, the 5 splittings on the surface 0.29 eV (31%) too low and the 3 recombinations 0.28 eV (22%) too high. In rev-vdW-DF2, 29 differences between them of over 0.2 eV (0.87 on average) were 58% off, and 86% had the right sign. So rev-vdW-DF2 missed our pass mark (0.2 eV and 25%, with differences under 50% off and 85% right in sign). RPBE met it. Trends between faces are barely tested. No measured case had a halogen, a precursor or a large ligand, or was on Mo or a silicide.", "In all 26 whole reactions that were checked against tabulated enthalpies (of metal halides, carbonyls and RuO₄), all four methods put the way from the gaseous precursor to the film too far uphill, by a mean 1.6 to 1.9 eV a molecule (47% to 57% of the mean size). Their spread doesn't show this error, and how it's shared among the steps is unknown.", "A random 162 steps were searched again on PET-MAD alone, about three times as hard and from another seed. In rev-vdW-DF2 its top was over 0.1 eV lower (about 14% of a typical barrier) in 24, and that much higher in 11. Only 10 of the lower ones were converged saddles that lead to the products, and those were at most 0.5 eV lower.", "As a test of the program alone, VASP made r²SCAN+rVV10 single points on the same structures for 1099 steps of smaller fragments without spin. Its barriers differed from our DFT code's by a mean 0.004 eV (0.6% of their mean size), and by at most 0.03."], "outcome": "The top is a saddle that was converged on DFT's forces, with a negative curvature along its mode. DFT relaxations from its two sides gave the structures before and after it. Those could stop at 0.05 eV/Å, so either may be a shelf and no true minimum. It's the highest point of a path of several stages, not all of which DFT followed.", "top_above_the_reactants_eV": {"rev-vdW-DF2": 0.36, "r²SCAN+rVV10": 0.45, "optB88-vdW": 0.46, "RPBE": 0.76, "range": "0.40 eV, 79% of their mean size (0.10 eV without RPBE)"}, "top_above_the_free_molecule_eV": {"rev-vdW-DF2": -1.17, "r²SCAN+rVV10": -1.08, "optB88-vdW": -1.25, "RPBE": 0.5, "range": "1.75 eV, 175% of their mean size (0.17 eV without RPBE)", "signs": "differ, but only by RPBE's"}, "reaction_energy_eV": {"rev-vdW-DF2": -1.54, "r²SCAN+rVV10": -1.4, "optB88-vdW": -1.54, "RPBE": -1.54, "range": "0.14 eV, 9% of their mean size (0.14 eV without RPBE)", "signs": "agree"}, "rates": {"about": "By transition-state theory, at kT/h over the highest in free energy of the top and the two sides, with no tunnelling, diffusion or count of equivalent paths. Where two fragments meet, a constant is per site, and is to be multiplied by both coverages. The adsorbate's atoms vibrate harmonically on a rigid slab, with imaginary modes and those under 50 cm⁻¹ raised to that, which understates the entropy of what is loosely bound.", "°C": [200, 300, 400], "forward": {"rev-vdW-DF2_zero_point_change_to_the_top_eV": -0.04, "rev-vdW-DF2_prefactor_over_the_top_at_300_°C_per_s": "8.1e+11", "log10_rate_constant_per_s": {"rev-vdW-DF2": [8.5, 9.1, 9.5], "r²SCAN+rVV10": [7.6, 8.4, 8.9], "optB88-vdW": [7.5, 8.2, 8.8], "RPBE": [4.3, 5.6, 6.6], "range": [4.2, 3.5, 2.9], "range_without_RPBE": [1.0, 0.9, 0.7]}}, "backward": {"rev-vdW-DF2_zero_point_change_to_the_top_eV": 0.02, "rev-vdW-DF2_prefactor_over_the_top_at_300_°C_per_s": "2.4e+11", "log10_rate_constant_per_s": {"rev-vdW-DF2": [-9.0, -5.5, -3.0], "r²SCAN+rVV10": [-8.4, -5.0, -2.6], "optB88-vdW": [-10.1, -6.4, -3.8], "RPBE": [-13.2, -8.9, -6.0], "range": [4.8, 3.9, 3.4], "range_without_RPBE": [1.7, 1.4, 1.2]}}, "from_the_gas": {"about": "Of an ideal gas that is trapped at every collision, and then either leaves or takes this step, on 15 sites a nm².", "collisions_per_site_and_s_at_10_Pa": [5200.0, 4700.0, 4400.0], "log10_chance_per_collision": {"rev-vdW-DF2": [0.0, 0.0, 0.0], "r²SCAN+rVV10": [0.0, 0.0, 0.0], "optB88-vdW": [0.0, 0.0, 0.0], "RPBE": [-11.1, -10.2, -9.5], "range": [11.1, 10.2, 9.5], "range_without_RPBE": [0.0, 0.0, 0.0]}}}, "in_rev-vdW-DF2": {"apart": {"Ru(tmm)(CO)3*": "Ru to 1 Al; C to 1 Al; O to 1 Al (×2)", "Ru(tmm)(CO)2*": "Ru to 4 Al and 1 Ru; C to 1 Al (×3)", "CO*": "C to 1 Al"}, "along_the_path": {"before": {"eV_against_the_top_on_the_structures_mesh": -0.41, "parting_Ru1–C12_Å": 2.13, "bonded": "Ru to 2 Al; C to 1 Al (×2); C to 2 Al and 1 Ru; O to 1 Al"}, "top": {"eV_against_the_top_on_the_structures_mesh": 0.0, "parting_Ru1–C12_Å": 2.58, "bonded": "Ru to 2 Al; C to 1 Al; C to 4 Al and 1 Ru; O to 1 Al"}, "after": {"eV_against_the_top_on_the_structures_mesh": -0.6, "parting_Ru1–C12_Å": 3.75, "bonded": "Ru to 3 Al; C to 1 Al (×3); C to 2 Al and 1 Ru; O to 1 Al"}}, "at_the_top": {"bonds_to_the_slab_Å": {"Ru1–Al(s)": [2.51, 2.82], "C6–Al(s)": [2.05], "C12–Al(s)": [2.04, 2.35, 2.37, 2.52], "C12–Ru(s)": [2.31], "O13–Al(s)": [1.82]}, "own_bonds_Å": {"Ru1–C2": 2.28, "Ru1–C5": 2.3, "C2–C5": 1.45, "C5–C6": 1.48, "Ru1–C9": 2.28, "C5–C9": 1.41, "C12–O13": 1.38, "Ru1–C14": 1.88, "C14–O15": 1.17, "Ru1–C16": 1.88, "C16–O17": 1.16}, "bader_charge_e": -3.19, "bader_charges_e": {"Ru1": 0.14, "C2": -0.29, "C5": -0.04, "C6": -0.56, "C9": -0.12, "C12": -0.55, "O13": -1.28, "C14": 0.76, "O15": -1.16, "C16": 0.98, "O17": -1.11}, "work_function_eV": {"clean": 3.39, "with_it": 3.89}, "d_band_centre_of_the_bonded_atoms_when_clean_eV": -1.23, "largest_move_of_a_slab_atom_Å": 0.25, "wavenumbers_cm-1": "38i 53 60 85 94 100 113 118 135 140 195 222 307 318 336 343 378 406 427 448 462 473 490 515 527 542 604 624 759 788 844 900 921 934 951 1000 1024 1068 1294 1341 1393 1425 1474 1881 1981 2906 2956 2959 3041 3078 3123", "structure_Å": "Ru1 0.00 0.00 2.17; C2 -1.54 -1.59 2.73; H3 -2.17 -2.24 2.10; H4 -2.12 -1.09 3.51; C5 -0.23 -2.12 3.02; C6 0.28 -3.30 2.28; H7 -0.40 -4.16 2.46; H8 1.27 -3.59 2.64; C9 0.60 -1.38 3.89; H10 0.17 -0.83 4.74; H11 1.63 -1.69 4.02; C12 -1.78 1.49 1.02; O13 -2.96 1.15 1.65; C14 1.65 0.88 2.41; O15 2.60 1.43 2.79; C16 -0.78 1.20 3.38; O17 -1.18 1.97 4.15; Al(s) 0.36 1.29 0.04; Al(s) -1.75 -0.88 0.14; Al(s) 0.35 -3.07 0.25; Ru(s) -1.77 1.21 -1.27; Al(s) -3.92 1.18 0.11; Al(s) -1.68 3.32 0.14"}}, "notes": ["Ru(tmm)(CO)3* is taken as it lands from the gas, with no full bond from its Ru to the slab. A form with one may be much lower, and may be the one in which it lands on another face.", "Whatever has over nine atoms other than H is in a wider cell than the rest. Each energy is taken against its own cell's clean slab."], "doubts": ["Some of these results are doubtful; see the notes after them."], "notes_on_the_results": {"doubts": ["Ru(tmm)(CO)2* is 0.11 eV higher in rev-vdW-DF2 in the lowest pose found with no bond past the usual limit."]}, "run_times": ["a search for a fragment's poses with the learned potential PET-MAD (143 atoms): 1,227 s on 16 vCPUs (AMD EPYC).", "a search for a step's saddles with the learned potential PET-MAD (143 atoms): 4,838 s on 16 vCPUs (AMD EPYC).", "rev-vdW-DF2 search for a saddle and its ends in our DFT code, with the learned potential PET-MAD choosing the steps, 2 runs (143 atoms): 1,616 to 8,655 s each on 16 vCPUs (AMD EPYC).", "rev-vdW-DF2 relaxation of a slab in our DFT code (126 atoms): 84 s on 16 vCPUs (AMD EPYC).", "rev-vdW-DF2 single point on a slab in our DFT code, with a search for lower electronic states, 3 runs (126 to 143 atoms): 52 to 442 s each on 16 vCPUs (AMD EPYC).", "r²SCAN+rVV10 single point on a slab in our DFT code, with a search for lower electronic states, 2 runs (126 to 143 atoms): 325 to 374 s each on 16 vCPUs (AMD EPYC).", "optB88-vdW single point on a slab in our DFT code, with a search for lower electronic states, 2 runs (126 to 143 atoms): 91 to 128 s each on 16 vCPUs (AMD EPYC).", "RPBE single point on a slab in our DFT code, with a search for lower electronic states, 2 runs (126 to 143 atoms): 63 to 117 s each on 16 vCPUs (AMD EPYC).", "searches for saddles and their ends with a learned potential, and not DFT (143 atoms): 32 s on one shared H100.", "rev-vdW-DF2 force constants of an adsorbate by finite differences in our DFT code, 3 runs (143 atoms): 1,065 to 1,632 s each on 16 vCPUs (AMD EPYC)."]}